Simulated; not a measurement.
{"formula": "FeTiF6", "space_group": "C2", "property": "electric field gradients and quadrupole couplings", "method": {"name": "r²SCAN+U (U = 2.5 eV on Fe and 1.4 eV on Ti)", "program": "dft", "known_error": "In our tests on 74 crystals, none a known magnet or with a U, 83 quadrupole couplings lay typically 10% from the measured ones, but small ones can be far off, and in four salts with nearly degenerate d orbitals Fe's Mössbauer splittings were mostly 1.6 to 3 times too large."}, "notes": ["The gradients are for atoms at rest. Vzz is the tensor's principal value of largest size. A coupling is the size of eQVzz/h, for the isotope's tabulated quadrupole moment Q (Stone, IAEA, INDC(NDS)-0833, 2021). A site's number counts its element's sites in the structure's order.", "The gradients are those of the magnetic state, whose order, uneven filling of the orbitals or slight distortion can give a site a gradient or an asymmetry that the structure's symmetry forbids. Where it makes a site's atoms differ, the largest is given. An NQR line leaves out the hyperfine field of that order, which would split it.", "The remaining notes are on the crystal's structure and ground state.", "In our tests on five chlorides and bromides, the gap in r²SCAN with a U was up to 1.5 eV too narrow. We have tested no fluoride, whose gap may be several eV too narrow.", "r²SCAN+U can choose the wrong magnetic order, or give one to a crystal that really has none.", "With a U, an order of the d orbitals can distort a crystal far more than it really does."], "caution": "The crystal's structure or ground state is in some doubt; see the notes after the results.", "structure": {"cell": {"a": 4.969, "b": 8.768, "c": 9.358, "beta": 90.26}, "sites": [["Fe", "2a", 0, 0, 0], ["Fe", "2b", 0, 0.3401, 0.5], ["Ti", "4c", 0.008, 0.6717, 0.2507], ["F", "4c", 0.1211, 0.5123, 0.6328], ["F", "4c", 0.1411, 0.8278, 0.135], ["F", "4c", 0.1641, 0.8128, 0.6327], ["F", "4c", 0.1836, 0.1828, 0.6314], ["F", "4c", 0.1865, 0.5256, 0.1341], ["F", "4c", 0.2062, 0.1552, 0.1328]], "relaxed_in": "r²SCAN+U (U = 2.5 eV on Fe and 1.4 eV on Ti)", "starting_structure": "a calculated one from the Alexandria database"}, "values": {"sites": {"Fe1": {"Vzz_1e21_V_per_m2": 18.7, "asymmetry": 0.02}, "Fe2": {"Vzz_1e21_V_per_m2": 20.6, "asymmetry": 0.2}, "Ti": {"Vzz_1e21_V_per_m2": -0.84, "asymmetry": 0.48, "Vzz_axis": "at 32° to its shortest bond (to F)", "isotope": "49Ti", "quadrupole_coupling_size_MHz": 4.99, "highest_NQR_line_MHz": 1.04}, "F1": {"Vzz_1e21_V_per_m2": 8.35, "asymmetry": 0.19}, "F2": {"Vzz_1e21_V_per_m2": 7.85, "asymmetry": 0.24}, "F3": {"Vzz_1e21_V_per_m2": 7.99, "asymmetry": 0.24}, "F4": {"Vzz_1e21_V_per_m2": 8.01, "asymmetry": 0.26}, "F5": {"Vzz_1e21_V_per_m2": 8.62, "asymmetry": 0.21}, "F6": {"Vzz_1e21_V_per_m2": 7.77, "asymmetry": 0.17}}}, "ground_state": {"method": "r²SCAN+U", "program": "dft", "energy_above_hull_meV_per_atom": 9, "magnetic_order": "antiferromagnetic"}, "notes_on_the_results": {"notes": ["The remaining notes are on the crystal's structure and ground state.", "The crystal's relaxation began in space group P-31c with 16 atoms in the primitive cell, and didn't keep that symmetry.", "The crystal lies 9 meV per atom above another structure of this formula, one from our own calculations in space group P-1.", "The electrons with a U may settle in several states, and this is the lowest that a search found in this cell."]}, "run_times": {"this_property": ["r²SCAN+U single point with electric field gradients (32 atoms, 120 k-points, spin-polarised): 2.9 min on 16 vCPUs (AMD EPYC)."]}}